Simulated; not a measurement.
{"formula": "Zr6CoPt2", "space_group": "Amm2", "property": "relaxed structure and formation energy", "method": {"name": "r²SCAN", "program": "dft", "known_error": "On alloys and other crystals with few anions or none in our tests, it missed measured formation enthalpies by 0.05 eV per atom and volumes by 1.5% on average. Its competing phases and elements may have used any of our builds. Put on one zero, their energies agreed within 0.13 meV per atom in nine of ten, but about one magnetic run in fifty ended in another state."}, "notes": ["A learned potential took the relaxation's first steps, and DFT finished it. No distortion of lower symmetry was looked for, except any that an order of spins or orbitals brings, so the crystal may be unstable against one.", "The values with spin–orbit coupling rest on a further run, with no atom moved. All the others leave it out.", "The hull is built from a list of measured and predicted phases of these elements, in the same method. Most of those were relaxed by a learned potential and then loosely by DFT, which in a few left the potential's cell as it was.", "In our tests the cohesive energies of 22 transition metals missed by 0.4 eV per atom on average, and a compound carries its elements' errors in proportion.", "The states at the Fermi level are averaged over about 0.1 eV.", "A label such as Zr1 counts that element's sites, in the structure's order.", "The formation energy is relative to ω-Zr (lower in r²SCAN than its usual form), ferromagnetic fcc Co (lower in r²SCAN than its usual form) and fcc Pt.", "Our list of phases has no other structure of this formula, so none was compared.", "r²SCAN puts the magnetic metals Cr, Fe and Co too low in energy beside many of their compounds, so one that has been made can seem unstable, most of all where that element is among its competing phases. In our tests, the formation energies of CoSb, Co₂P, Zr₂Co, HfCo₂, FeGe, FeSi and Cr₃Si lay about 0.1 to 0.2 eV per atom above measured ones, but those of Pt's alloys with Cr or Fe (CrPt₃, FePt, FePt₃ and Fe₃Pt) lay about as far below."], "structure": {"cell": {"a": 3.436, "b": 13.721, "c": 7.512}, "sites": [["Zr", "2a", 0, 0, 0], ["Zr", "2b", 0.5, 0, 0.3531], ["Zr", "4d", 0, 0.194, 0.3505], ["Zr", "4e", 0.5, 0.1285, 0.6942], ["Co", "2a", 0, 0, 0.6231], ["Pt", "4e", 0.5, 0.1609, 0.0588]], "relaxed_in": "r²SCAN", "before_relaxation": {"source": "a calculated one from the Alexandria database", "space_group": "Amm2", "cell": {"a": 3.435, "b": 13.765, "c": 7.562}, "sites": [["Zr", "2a", 0, 0, 0], ["Zr", "2b", 0.5, 0, 0.3522], ["Zr", "4d", 0, 0.1949, 0.3576], ["Zr", "4e", 0.5, 0.1294, 0.6975], ["Co", "2a", 0, 0, 0.6175], ["Pt", "4e", 0.5, 0.1612, 0.0636]]}}, "values": {"formation_energy_eV_per_atom": -0.561, "energy_above_hull_meV_per_atom": 65, "cohesive_energy_eV_per_atom": 6.14, "band_gap_eV": 0.0, "states_at_fermi_level_per_eV_per_atom": 0.87, "unenhanced_sommerfeld_coefficient_mJ_per_K2_per_mol_of_atoms": 2.05, "density_g_per_cm3": 9.34, "volume_Å3_per_atom": 19.68, "magnetic_order": "none", "formation_energy_with_spin_orbit_eV_per_atom": -0.562, "band_gap_with_spin_orbit_eV": 0.0, "states_at_fermi_level_with_spin_orbit_per_eV_per_atom": 0.86, "dimensions_of_bonding": 3, "is_polar": true, "nearest_neighbours_Å": {"Zr–Co": 2.52, "Zr–Pt": 2.77}, "neighbours": {"Zr1": "1 Co at 2.83 Å, 4 Pt at 2.83 Å and 10 Zr at 3.16 to 3.74 Å", "Zr2": "2 Co at 2.66 Å (81° apart), 10 Zr at 3.11 to 3.44 Å and 2 Pt at 3.12 Å", "Zr3": "4 Pt (2 at 2.82 and 2 at 3.06 Å), 9 Zr at 3.17 to 3.74 Å and 1 Co at 3.36 Å", "Zr4": "2 Co at 2.52 Å (86° apart), 2 Pt at 2.77 and 3.06 Å and 10 Zr at 3.11 to 3.53 Å", "Co": "9 Zr (7 at 2.52 to 2.83 and 2 at 3.36 Å)", "Pt": "9 Zr at 2.77 to 3.12 Å"}, "shortest_distances_of_other_pairs_Å": {"Co–Co": 3.44, "Pt–Pt": 3.44}, "lowest_mixture_of_other_formulas": [{"formula": "Zr3Pt", "space_group": "I-42m", "share_of_atoms": 0.444, "formation_energy_eV_per_atom": -0.63, "structure_is_from": "our own calculations"}, {"formula": "Zr2Pt", "space_group": "I4/mcm", "share_of_atoms": 0.333, "formation_energy_eV_per_atom": -0.825, "structure_is_by_analogy": true}, {"formula": "ZrCo", "space_group": "Pm-3m", "share_of_atoms": 0.222, "formation_energy_eV_per_atom": -0.318, "structure_is_from": "the Materials Project"}], "energy_above_that_mixture_meV_per_atom": 65}, "notes_on_the_results": {"notes": ["No lower state came from starting with parallel or opposed spins."]}, "run_times": {"relaxation_and_ground_state": ["The learned potential PET-OMat, first guess at the structure, which DFT may not use (9 atoms): 11 s on 4 vCPUs (AMD EPYC).", "r²SCAN single point, 8 runs (9 atoms): from 14 s (192 k-points, light settings) to 37 s (192 k-points, spin-polarised, light settings) on 4 vCPUs (AMD EPYC), summing to 3.5 min.", "r²SCAN single point, 9 runs (spin-polarised, light settings): from 13 s (9 atoms, 192 k-points) to 75 s (18 atoms, 144 k-points) on 16 vCPUs (AMD EPYC), summing to 4.7 min.", "r²SCAN relaxation (9 atoms, 210 k-points, 6 steps): 12 s on 16 vCPUs (AMD EPYC).", "r²SCAN single point with band energies (9 atoms, 256 k-points, bands at 215 k-points): 21 s on 16 vCPUs (AMD EPYC).", "r²SCAN single point with density of states (9 atoms, 144 k-points, 1,152-point k-mesh for the density of states): 12 s on 16 vCPUs (AMD EPYC).", "r²SCAN+SOC single point with density of states (9 atoms, 144 k-points, 1,152-point k-mesh for the density of states): 52 s on 16 vCPUs (AMD EPYC).", "Together these used 1.9 vCPU-hours."]}}